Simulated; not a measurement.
{"formula": "Pb3O4", "space_group": "Pbam", "property": "large polarons", "method": {"name": "r²SCAN, by Fröhlich's model and Feynman's solution of it, from the band masses, the Born charges and the vibrations at Γ", "program": "dft", "known_error": "In our tests on six simple semiconductors and halides, the electrons' coupling lay within 20% of the value that follows from measurements in five (listed by Devreese, arXiv:cond-mat/0004497) and was half of it in CuCl (whose measured phonon we took from memory), and holes, edges of d or f bands and compounds of Pb, Bi or Po weren't tested."}, "notes": ["Spin–orbit coupling is left out. Where the edge is made of the p, d or f levels of Pb, it can change a mass severalfold, and the other values change with the mass.", "Masses are in electron masses, at the polar phonons' energy from each band edge, and α is the Fröhlich coupling. The model leaves out short-range forces, which can trap a carrier whatever its α.", "Here k is in the reciprocal vectors of the cell that is given.", "The remaining notes are on the crystal's structure and ground state.", "The gap in r²SCAN is typically 20 to 30% too narrow, by our tests."], "caution": "Some of these results are doubtful; see the notes after them.", "values": {"electron_frohlich_coupling": 1.83, "electron_polaron_binding_meV": 77, "electron_polaron_mass_m_e": 0.85, "hole_frohlich_coupling": 1.76, "hole_polaron_binding_meV": 75, "hole_polaron_mass_m_e": 0.79, "mean_longitudinal_polar_phonon_meV": 42}, "structure": {"cell": {"a": 6.952, "b": 9.948, "c": 3.449}, "sites": [["Pb", "2a", 0, 0, 0], ["Pb", "4h", 0.0071, 0.3099, 0.5], ["O", "4g", 0.1495, 0.1906, 0], ["O", "4h", 0.1559, 0.9078, 0.5]], "relaxed_in": "r²SCAN", "starting_structure": "a calculated one from the Materials Project"}, "ground_state": {"method": "r²SCAN", "program": "dft", "energy_above_hull_meV_per_atom": 35, "magnetic_order": "none"}, "notes_on_the_results": {"notes": ["ε∞ is 5.91 and ε₀ is 22.9, and 1/ε∞ − 1/ε₀, as a mean over directions, is 0.124. The longitudinal polar modes that screen most lie between 11 and 63 meV. One mean stands for them only roughly.", "Electrons, at the zone-boundary point k = (0.5, 0, 0): the conductivity mass is 0.60, and α uses ⟨√m⟩² = 0.59, over 2 bands. Summed over the polar modes, α is 1.83, and with a mean phonon of 41 meV the length √(ħ/2mω) is 12.6 Å. The polaron is bound by 77.4 meV, and its mass is 0.85. The bands' mixing, which is left out, would make the polaron heavier. By direction and band, the masses run from about 0.39 to 1.3 or more, so one mass stands for them only roughly.", "Holes, at the zone-boundary point k = (0, 0, 0.5): the conductivity mass is 0.55, and α uses ⟨√m⟩² = 0.57. Summed over the polar modes, α is 1.76, and with a mean phonon of 42 meV the length √(ħ/2mω) is 12.7 Å. The polaron is bound by 75.4 meV, and its mass is 0.79.", "With so narrow a calculated gap, ε∞ and a light band's mass can be far off, and the polarons' values with them.", "The remaining notes are on the crystal's structure and ground state.", "The crystal lies 35 meV per atom above another structure of this formula, a measured one (COD 9012124) in space group P4_2/mbc."]}, "run_times": {"this_property": ["r²SCAN DFPT Γ-point phonons, permittivity and Born charges with their ground state (14 atoms, 60 k-points, 672-point k-mesh for the field's response in a reduced basis): 5.0 min on 16 vCPUs (AMD EPYC).", "r²SCAN single point with band energies, 2 runs (14 atoms, 40 k-points, bands at 56 k-points): 11 s each on 4 vCPUs (AMD EPYC).", "Together these used 81 vCPU-minutes."]}}